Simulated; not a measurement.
{"formula": "C12H9ClN2O", "space_group": "P-1", "property": "refractive index and optical absorption", "method": {"name": "r²SCAN+rVV10 by independent particles, moved to HSE06's gap, without excitons, local fields, phonons or spin–orbit coupling", "program": "dft", "known_error": "In our tests on three crystals of molecules or rare-gas atoms the refractive index was 6 to 9% too high, partly because their relaxed cells are denser than the measured ones."}, "notes": ["Local fields, which are strong in a molecule or a molecular ion, would lower the index most along its bonds, and can halve the birefringence, though they hardly changed a carbonate's.", "The onsets rest on HSE06's gap, which is too narrow in such crystals, and leave out excitons, which lower a real edge and so take back much of that error, or reverse it. In our two tests, that gap lay 0.3 and 0.4 eV above the measured edge of absorption.", "Coordinates of k are in the reciprocal axes of the conventional cell.", "The remaining notes are on the crystal's structure and ground state.", "In a crystal of molecules, the gap in r²SCAN+rVV10 was typically 35 to 45% narrower than by G₀W₀ in our tests."], "structure": {"cell": {"a": 6.093, "b": 7.926, "c": 10.606, "alpha": 89.84, "beta": 87.47, "gamma": 78.25}, "sites": [["C", "2i", -0.0085, 0.0343, 0.2442], ["C", "2i", 0.0603, 0.9313, 0.3471], ["C", "2i", 0.0869, 0.4426, 0.3127], ["C", "2i", 0.1047, 0.4648, 0.7412], ["C", "2i", 0.1028, 0.6356, 0.1018], ["C", "2i", 0.1097, 0.7427, 0.9857], ["C", "2i", 0.1511, 0.0762, 0.1573], ["C", "2i", 0.2943, 0.4475, 0.255], ["C", "2i", 0.2871, 0.8711, 0.3634], ["C", "2i", 0.3039, 0.5479, 0.1485], ["C", "2i", 0.3793, 0.0139, 0.1755], ["C", "2i", 0.4476, 0.9119, 0.2781], ["H", "2i", 0.0631, 0.101, 0.5853], ["H", "2i", 0.0719, 0.3665, 0.3965], ["H", "2i", 0.1846, 0.9159, 0.7682], ["H", "2i", 0.2252, 0.2092, -0.0021], ["H", "2i", 0.2702, 0.4663, 0.6991], ["H", "2i", 0.3759, 0.1373, 0.7093], ["H", "2i", 0.4471, 0.3722, 0.291], ["H", "2i", 0.4617, 0.5579, 0.1013], ["H", "2i", 0.5037, 0.0503, 0.1104], ["O", "2i", 0.2886, 0.7566, 0.9328], ["N", "2i", 0.0987, 0.3714, 0.8455], ["N", "2i", 0.0965, 0.1807, 0.0526], ["Cl", "2i", 0.3754, 0.7407, 0.4915]], "relaxed_in": "r²SCAN+rVV10", "starting_structure": "a measured one from the Crystallography Open Database"}, "values": {"refractive_index_at_long_wavelengths": 1.85, "electronic_permittivity": 3.43, "refractive_index_at_589_nm": 1.92, "refractive_index_at_589_nm_by_polarisation": {"at 34° from b": 1.53, "at 22° from a": 1.95, "at 41° from c": 2.22}, "birefringence_at_long_wavelengths": 0.591, "birefringence_at_589_nm": 0.699, "abbe_number": 15, "onset_of_direct_absorption_at_1_per_μm_eV": 3.59, "onset_above_band_gap_eV": 0.05, "onset_of_direct_absorption_at_10_per_μm_eV": 3.67, "direct_absorption_at_589_nm_per_μm": 0, "efficiency_of_an_ideal_solar_cell_0.5_μm_thick_by_direct_absorption_percent": 0.9}, "ground_state": {"method": "r²SCAN+rVV10", "program": "dft", "energy_above_hull_meV_per_atom": 257, "magnetic_order": "none"}, "notes_on_the_results": {"notes": ["Every transition is moved up by 0.76 eV, which makes the least direct gap 3.59 eV, as in HSE06. The band gap in HSE06 is 3.55 eV, and without phonons nothing is absorbed between the two.", "The transition across r²SCAN+rVV10's least direct gap, at a point near k = (0.47, 0.31, 0.52), is weak: its Kane energy 2|p|²/m is 0.54 eV, as a mean over polarisations. The first transition at that point whose mean Kane energy is 1 eV or more lies 1.49 eV higher. But absorption is strong just above that gap, so the transition across the least direct gap doesn't describe the edge.", "Some polarisation reaches 1 per μm at 3.59 eV, and at 4.46 eV all of them do, a spread of 0.87 eV. The first polarisation lies at 47° from c and the last at 43° from a, 84° apart. In between, the strongest absorption falls back to 0.08 per μm, at 4.30 eV.", "Up to 11 eV, the mean ε₂, smoothed by 0.1 eV, has 6 peaks, of which the lowest in energy and the most prominent are 2.7 at 3.8 eV, 4.2 at 5.1 eV, 3.9 at 6.4 eV and 2.5 at 10.2 eV.", "The remaining notes are on the crystal's structure and ground state.", "Its volume ends 8% smaller than in the measured structure from which it began. The calculation leaves out thermal and zero-point expansion."]}, "run_times": {"this_property": ["HSE06 single point with band energies (50 atoms, 24 k-points, bands at 6 k-points): 30 s on 32 vCPUs (AMD EPYC).", "r²SCAN+rVV10 single point with independent-particle optics (50 atoms, 40 k-points, 20-point k-mesh for the optics, 201 bands, k·p interpolation between the k-points): 43 s on 16 vCPUs (AMD EPYC).", "r²SCAN+rVV10 single point with independent-particle optics (50 atoms, 40 k-points, 1 k-point for the optics, 71 empty bands): 26 s on 16 vCPUs (AMD EPYC).", "Together these used 34 vCPU-minutes."]}}